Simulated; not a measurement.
{"formula": "C30H38N6O2", "space_group": "P-1", "property": "spin–orbit splittings at the band edges", "method": {"name": "r²SCAN with spin–orbit coupling", "program": "dft", "known_error": "In our tests on 11 semiconductors with no atom heavier than tellurium, r²SCAN's split-off energies were typically 5% under the measured ones (in Carrier and Wei, arXiv:cond-mat/0403409), while its gaps are usually too narrow, and its spin splittings have had only one test against measurement (Sakano et al., arXiv:1205.3005)."}, "notes": ["The bands, and so the gap, were made self-consistent with spin–orbit coupling, with no atom moved.", "The crystal has an inversion, which with time reversal keeps every level twofold, so no band's spins are split.", "Coordinates of k are in the reciprocal axes of the conventional cell."], "caution": "The crystal's structure or ground state is in some doubt; see the notes after the results.", "structure": {"cell": {"a": 8.535, "b": 8.967, "c": 10.506, "alpha": 116.28, "beta": 98.19, "gamma": 103.08}, "sites": [["C", "2i", -0.0052, 0.3399, 0.1523], ["C", "2i", 0.0222, 0.1888, 0.6603], ["C", "2i", 0.038, 0.1409, 0.7709], ["C", "2i", 0.0959, 0.2872, 0.2471], ["C", "2i", 0.1359, 0.8505, 0.4337], ["C", "2i", 0.1724, 0.2731, 0.6414], ["C", "2i", 0.1906, 0.1717, 0.8572], ["C", "2i", 0.2157, 0.4459, 0.3893], ["C", "2i", 0.2893, 0.3981, 0.5003], ["C", "2i", 0.3278, 0.3047, 0.7269], ["C", "2i", 0.3407, 0.256, 0.8381], ["C", "2i", 0.3532, 0.6357, 0.097], ["C", "2i", 0.4254, 0.9585, 0.5073], ["C", "2i", 0.4359, 0.9082, 0.6191], ["C", "2i", 0.4999, 0.7708, 0.9667], ["H", "2i", 0.0098, 0.2046, 0.2757], ["H", "2i", 0.0762, 0.9249, 0.2154], ["H", "2i", 0.0915, 0.7754, 0.9482], ["H", "2i", 0.0787, 0.5844, 0.7856], ["H", "2i", 0.0745, 0.4216, 0.1188], ["H", "2i", 0.149, 0.5371, 0.4421], ["H", "2i", 0.1356, 0.8188, 0.5228], ["H", "2i", 0.1667, 0.2067, 0.1849], ["H", "2i", 0.1962, 0.1304, 0.9395], ["H", "2i", 0.2519, 0.5826, -0.0025], ["H", "2i", 0.3184, 0.5187, 0.3657], ["H", "2i", 0.3551, 0.3031, 0.4541], ["H", "2i", 0.3745, 0.5161, 0.6001], ["H", "2i", 0.3581, 0.5267, 0.1163], ["H", "2i", 0.3246, 0.7344, 0.1904], ["H", "2i", 0.3698, 0.7347, 0.909], ["H", "2i", 0.4393, 0.3642, 0.7067], ["H", "2i", 0.444, 0.0863, 0.9791], ["H", "2i", 0.436, 0.2889, 0.1161], ["O", "2i", 0.1494, 0.3191, 0.5362], ["N", "2i", 0.2759, 0.9235, 0.4163], ["N", "2i", 0.4318, 0.8597, 0.7045], ["N", "2i", 0.4913, 0.2908, 0.9268]], "relaxed_in": "r²SCAN+rVV10", "starting_structure": "a measured one from the Crystallography Open Database"}, "values": {"r²SCAN_gap_without_the_coupling_eV": 1.19, "r²SCAN_gap_with_the_coupling_eV": 1.19, "valence_top_at": "Γ", "conduction_bottom_at": "zone-boundary point k = (0.5, 0, −0.5)", "valence_spin_splitting_meV": 0, "valence_spin_splitting_coefficient_α_eV_Å": 0, "conduction_spin_splitting_meV": 0, "conduction_spin_splitting_coefficient_α_eV_Å": 0}, "ground_state": {"method": "r²SCAN+rVV10", "program": "dft", "energy_above_hull_meV_per_atom": 191, "magnetic_order": "none"}, "notes_on_the_results": {"notes": ["Without the coupling, neither edge is a threefold level that lies clear of the other bands, so no split-off energy is given.", "The remaining notes are on the crystal's structure and ground state.", "Its volume ends 8% smaller than in the measured structure from which it began. The calculation leaves out thermal and zero-point expansion.", "In our tests on crystals of molecules, so narrow a gap in r²SCAN+rVV10 was typically 25 to 40% narrower than HSE06's, which may itself be too narrow."]}, "run_times": {"this_property": ["r²SCAN single point, 2 runs (76 atoms): 22 s (72 k-points) and 24 s (18 k-points) on 16 vCPUs.", "r²SCAN single point with band energies, 2 runs (76 atoms, 18 k-points): 16 s (bands at 66 k-points) and 22 s (bands at 77 k-points) on 16 vCPUs (AMD EPYC).", "r²SCAN+SOC single point with band energies (76 atoms, 18 k-points, with a search for the band edges over many further k-points): 21 s on 16 vCPUs (AMD EPYC).", "Together these used 28 vCPU-minutes."]}}